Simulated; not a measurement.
{"material": "amorphous Ge₄₄Te₅₆", "family": "selector and phase-change alloys", "design": {"base": "Te", "second": "Ge", "second_percent": 44, "third": null, "third_percent": 0, "fourth": null, "fourth_percent": 0}, "nominal_atomic_percent": {"Ge": 44.0, "Te": 56.0}, "method": "One cell of this glass, which learned potentials quenched from the melt and DFT then relaxed. One cell's values scatter about the glass's. The melts were cooled under a load, which was chosen to bring six trial glasses near their measured densities. So fast a quench leaves more disorder than a real glass has, and the composition may really crystallise or unmix. VASP then calculated the cells in r²SCAN+rVV10 at one k-point, without spin. A cell counts as relaxed if no force is over 0.15 eV/Å. A learned potential proposes how the ions follow a strain or a field, and directions in which it slides are pinned. That can leave one cell's modulus a fifth too high. The moduli are Voigt's averages, an upper bound. Neighbours are counted within 0.4 Å of the sum of their covalent radii but not across four-membered rings, and their means are over the atoms. The mean bond length averages each kind of bond's median. The formation energy is from the elements' crystals and molecules, whose runs had their own cutoff and k-meshes, with no correction. The electrons' responses are plain r²SCAN's. The spectrum is of independent electrons on a finer mesh, with the empty bands raised by HSE06's shift. Tauc's line is fitted where α is 100,000 to 400,000 per cm. The index is at 1550 nm, from that spectrum alone. The index leaves out the defects' absorption, below the Tauc gap or under 0.25 eV in r²SCAN. A nearly gapless cell's index can be a fifth from the others'.", "check_against_measurements": {"summary": "Against measurements on chalcogenide films and glasses, this method's mean error, and its root-mean-square error in a change, were: density 3% low and 4% (32 cases, and 1 with no value); Young's modulus 14% low and 20% (32 cases); index 7% high and 11% (18 cases); dielectric constant κ 4% high and 24% (8 cases, and 2 with no value); Tauc gap 22% low and 29% (27 cases). Over amorphous materials of all sorts, they were 1% high and 2% for 50 bond lengths, and 1% high and 13% for 53 coordination numbers. Between like materials the Tauc gap did no better than predicting no change. There were too few cases to judge dielectric constant κ. No formation energy or thermal conductivity was compared.", "properties": {"density": {"bar": "met", "least_change_taken_as_resolved": "10%"}, "Young's modulus": {"bar": "missed, with an error in a change of 20%, against a bar of 13% and 44% for predicting no change", "least_change_taken_as_resolved": "22%"}, "refractive index": {"bar": "missed, with an error in a change of 11%, against a bar of 3.5% and 22% for predicting no change", "least_change_taken_as_resolved": "13%"}, "mean bond length": {"bar": "missed, with an error in a change of 2.7% among films, against a bar of 2% and 22% for predicting no change", "least_change_taken_as_resolved": "4%"}, "mean coordination number": {"bar": "missed, with an error in a change of 13% (15% among films), against a bar of 10% and 69% for predicting no change", "least_change_taken_as_resolved": "17%"}}, "failed": {"Tauc gap, between like materials": "an error in a change of 29%, against a bar of 9% and 24% for predicting no change"}}, "atoms_in_the_cell": {"Ge": 44, "Te": 56}, "density_g_per_cm3": 5.327, "youngs_modulus_gpa": 22.381, "mean_coordination": 2.92, "mean_bond_length_angstrom": 2.682, "formation_energy_ev_per_atom": 0.065, "bulk_modulus_gpa": 18.687, "shear_modulus_gpa": 8.606, "failures": [], "structure_from_the_learned_potential": {"cubic_cell_side_angstrom": 14.66, "positions_angstrom": {"Ge": [[13.875, 8.471, 13.917], [9.148, 2.986, 9.742], [10.173, 12.371, 7.886], [6.804, 13.834, 11.395], [6.471, 0.526, 0.225], [6.682, 7.975, 10.915], [1.989, 11.207, 13.342], [12.953, 13.581, 1.739], [5.985, 6.077, 4.377], [2.133, 4.205, 4.793], [1.428, 8.158, 2.434], [13.279, 8.886, 9.481], [0.704, 14.231, 8.594], [10.969, 12.681, 5.558], [5.271, 8.736, 12.83], [3.633, 12.128, 6.183], [5.319, 11.01, 13.873], [8.451, 2.533, 2.637], [5.158, 9.718, 3.55], [4.462, 3.3, 0.373], [13.6, 5.3, 7.836], [4.572, 13.048, 2.297], [3.397, 2.307, 8.517], [12.196, 1.844, 7.255], [11.896, 6.208, 2.468], [12.591, 11.188, 2.302], [3.738, 8.405, 6.77], [7.732, 6.479, 2.675], [8.911, 14.336, 8.693], [9.188, 9.811, 3.274], [2.528, 1.595, 5.104], [2.2, 2.115, 0.033], [1.196, 5.93, 8.928], [2.673, 6.447, 13.319], [14.475, 4.718, 3.725], [12.959, 2.505, 0.191], [6.724, 5.082, 8.331], [9.956, 6.545, 10.529], [0.665, 14.2, 1.915], [11.949, 5.367, 11.345], [8.305, 9.777, 10.139], [0.219, 14.254, 12.251], [2.025, 10.633, 9.332], [11.573, 0.28, 3.23]], "Te": [[10.566, 10.275, 0.956], [9.886, 7.22, 4.053], [2.762, 8.728, 11.924], [11.344, 7.526, 0.112], [12.039, 7.391, 7.657], [0.64, 3.002, 12.764], [12.916, 14.56, 9.662], [14.39, 11.569, 12.009], [11.4, 2.787, 2.551], [2.107, 13.739, 4.019], [0.246, 10.451, 1.44], [9.361, 13.644, 3.709], [7.28, 8.783, 1.542], [4.556, 0.837, 6.553], [3.696, 5.551, 3.135], [6.048, 12.099, 4.429], [4.166, 12.227, 11.877], [8.204, 11.583, 11.95], [2.192, 14.027, 14.436], [12.172, 11.885, 9.484], [0.605, 6.33, 0.33], [4.574, 10.525, 8.244], [9.478, 0.532, 11.076], [0.95, 8.459, 7.932], [11.134, 4.53, 13.619], [12.923, 14.504, 5.473], [12.246, 10.519, 4.82], [9.155, 6.097, 8.077], [5.242, 1.717, 12.973], [13.945, 7.413, 3.975], [13.973, 7.013, 11.399], [2.6, 9.94, 4.754], [10.596, 8.999, 11.117], [7.999, 6.113, 12.158], [12.397, 14.505, 14.069], [3.076, 4.915, 7.144], [12.602, 4.168, 5.639], [5.009, 6.701, 14.464], [6.993, 12.566, 0.48], [3.673, 10.513, 1.201], [8.733, 10.257, 7.586], [6.455, 13.649, 8.731], [5.308, 1.544, 2.343], [6.394, 2.937, 9.684], [2.504, 14.551, 10.382], [4.973, 6.821, 9.294], [0.83, 1.833, 7.236], [12.692, 3.543, 9.676], [6.337, 8.267, 5.697], [8.971, 1.085, 0.432], [9.402, 1.79, 7.198], [0.469, 2.151, 2.116], [2.848, 4.353, 11.707], [6.599, 4.083, 5.854], [0.824, 12.047, 7.245], [8.038, 4.593, 0.978]]}}, "structure_relaxed_by_dft": {"cubic_cell_side_angstrom": 14.772, "positions_angstrom": {"Ge": [[13.986, 8.547, 13.936], [9.201, 3.05, 9.885], [10.153, 12.486, 7.985], [6.923, 13.992, 11.639], [6.428, 0.584, 0.108], [6.804, 8.078, 11.03], [1.963, 11.126, 13.391], [13.02, 13.572, 1.93], [6.093, 6.119, 4.42], [2.109, 4.263, 4.721], [1.484, 8.338, 2.484], [13.675, 9.003, 9.473], [0.653, 14.286, 8.642], [11.0, 12.718, 5.674], [5.389, 8.797, 12.993], [3.66, 12.24, 6.19], [5.273, 11.1, 14.056], [8.47, 2.446, 2.484], [5.22, 9.815, 3.58], [4.31, 3.355, 0.247], [13.716, 5.361, 7.761], [4.792, 13.175, 2.405], [3.318, 2.401, 8.562], [12.254, 1.77, 7.4], [12.094, 6.288, 2.476], [12.651, 11.195, 2.496], [3.895, 8.528, 6.806], [7.88, 6.507, 2.734], [8.926, 14.49, 8.791], [9.227, 9.84, 3.28], [2.598, 1.656, 5.156], [2.071, 2.13, 14.757], [1.216, 5.775, 8.896], [2.733, 6.542, 13.455], [14.479, 4.834, 3.7], [12.931, 2.175, 0.149], [6.833, 5.176, 8.463], [10.111, 6.684, 10.553], [0.638, 14.272, 1.973], [12.122, 5.489, 11.334], [8.355, 9.922, 10.248], [0.231, 14.368, 12.411], [2.042, 10.606, 9.318], [11.625, 0.229, 3.327]], "Te": [[10.683, 10.375, 1.026], [10.054, 7.286, 4.083], [2.904, 8.771, 11.961], [11.449, 7.559, 0.016], [12.225, 7.507, 7.77], [0.516, 3.023, 12.818], [12.929, 14.644, 9.647], [14.604, 11.717, 11.913], [11.373, 2.653, 2.468], [2.209, 13.982, 4.065], [0.131, 10.519, 1.457], [9.383, 13.771, 3.863], [7.379, 8.758, 1.524], [4.58, 0.92, 6.669], [3.8, 5.592, 3.142], [6.156, 12.183, 4.59], [4.094, 12.216, 12.004], [8.239, 11.662, 12.15], [2.171, 14.181, 14.559], [12.16, 11.94, 9.55], [0.689, 6.47, 0.369], [4.614, 10.654, 8.281], [9.47, 0.532, 11.216], [1.109, 8.346, 7.906], [11.514, 4.746, 13.72], [12.973, 14.507, 5.581], [12.228, 10.492, 4.996], [9.281, 6.067, 8.15], [4.989, 1.637, 13.018], [14.087, 7.547, 4.031], [14.194, 7.076, 11.443], [2.608, 10.074, 4.825], [10.708, 9.161, 11.082], [8.179, 6.218, 12.233], [12.444, 14.278, 14.321], [3.125, 4.888, 7.073], [12.661, 4.171, 5.63], [5.156, 6.563, 14.408], [6.996, 12.751, 0.445], [3.656, 10.791, 1.292], [8.608, 10.436, 7.678], [6.456, 13.826, 8.977], [5.315, 1.62, 2.245], [6.493, 3.077, 9.898], [2.379, 14.689, 10.49], [5.072, 6.933, 9.377], [0.841, 1.824, 7.269], [12.801, 3.617, 9.666], [6.475, 8.325, 5.712], [8.951, 1.139, 0.176], [9.469, 1.856, 7.31], [0.262, 2.102, 2.052], [2.802, 4.373, 11.961], [6.724, 4.184, 5.993], [0.82, 12.08, 7.264], [8.294, 4.685, 0.993]]}}, "run_times": ["melt and quench on a learned NEP in LAMMPS, and an anneal on PET-MAD-S 1.6, 6 runs (100 atoms): 686 to 1,038 s each on 4 vCPUs (Intel Xeon).", "r²SCAN+rVV10 relaxation in VASP, 6 runs (100 atoms): 483 to 2,418 s each on 16 vCPUs (AMD EPYC, Intel Xeon).", "r²SCAN response to a field in VASP, 2 runs (100 atoms): 1,969 to 2,316 s each on 16 vCPUs (AMD EPYC).", "r²SCAN+rVV10 force constants in VASP, 2 runs (100 atoms): 620 to 768 s each on 16 vCPUs (AMD EPYC).", "r²SCAN+rVV10 elastic constants in VASP, 6 runs (100 atoms): 798 to 1,278 s each on 16 vCPUs (AMD EPYC, Intel Xeon).", "HSE06 levels in VASP, 4 runs (100 atoms): 149 to 255 s each on 16 vCPUs (AMD EPYC, Intel Xeon).", "r²SCAN optical spectrum in VASP, 4 runs (100 atoms): 328 to 815 s each on 16 vCPUs (AMD EPYC, Intel Xeon).", "r²SCAN response to a field in VASP, with no result, 2 runs: 54 to 55 s each on 16 vCPUs (Intel Xeon)."]}